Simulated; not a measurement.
{"formula": "PdSbF6", "space_group": "Fm-3m", "property": "magnetic ordering temperature, exchange couplings and magnons", "method": {"name": "r²SCAN linear response, with a classical Monte Carlo", "program": "The DFT code and UppASD 6.0.2"}, "notes": ["These values belong to the calculated collinear order, which may well not be the real one, and another order would have others.", "The spins are turned slightly, with all the electrons free to relax, and the energy is mapped on E = −Σ J e·e over pairs of unit vectors, so a positive J favours parallel spins.", "The Curie–Weiss temperature is much rougher than an ordering temperature, and can have the wrong sign where couplings compete.", "A coupling's neighbours are the number of such pairs that an atom of its first site has, on average.", "The values leave out spin–orbit coupling.", "The remaining notes are on the crystal's structure and ground state.", "Without a U, r²SCAN can turn an insulating oxide or halide with moments into a metal.", "r²SCAN can give a metal moments that are too large, or that the real one lacks, and can choose the wrong order."], "caution": "Some of these results are doubtful; see the notes after them.", "structure": {"cell": {"a": 8.4}, "sites": [["Pd", "4a", 0, 0, 0], ["Sb", "4b", 0.5, 0.5, 0.5], ["F", "24e", 0.2678, 0, 0]], "relaxed_in": "r²SCAN", "starting_structure": "a calculated one from the Alexandria database"}, "values": {"curie_temperature_K": 455, "mean_field_temperature_K": 548, "curie_weiss_temperature_K": 548, "model_keeps_the_order": true, "magnon_bandwidth_meV": 352, "spin_wave_stiffness_meV_Å2": 1970, "exchange_stiffness_pJ_per_m": 5.6, "mean_spins_with_what_they_induce_μB": {"Pd": 1.05}, "chief_couplings": [{"pair": "Pd–Pd", "distance_Å": 5.94, "neighbours": 12, "J_meV": 10.8}, {"pair": "Pd–Pd", "distance_Å": 8.4, "neighbours": 6, "J_meV": 0.5}, {"pair": "Pd–Pd", "distance_Å": 11.88, "neighbours": 12, "J_meV": 0.4}]}, "ground_state": {"method": "r²SCAN", "program": "dft", "energy_above_hull_meV_per_atom": 96, "magnetic_order": "ferromagnetic"}, "notes_on_the_results": {"notes": ["An oxide or a halide without a gap is often a false metal, whose couplings can be far from the real crystal's.", "In this calculation it is a metal.", "All of one atom's couplings add up to: Pd +142 meV. The model fades them out between 12 and 24 Å, and each sum is of the faded ones, though the chief couplings are given whole.", "In the model this order is stable against every small turn, so no spiral, canting or other order lies lower.", "Moments this small change their size as they turn, which the model leaves out, so the temperatures may be wrong by a factor of two or more.", "The magnons are from linear spin-wave theory without anisotropy. The higher magnons would be broadened by the electrons' spin flips. The model holds these small moments at a fixed size, so its magnons may be far off.", "The response is on a k-mesh of 729 points, with a smearing of 0.1 eV.", "A metal's distant couplings converge slowly. In our test on 142 metals of up to 16 atoms, by the force theorem, a k-mesh 1.5 times as fine, with the couplings faded out by 36 Å, changed the mean-field temperature by a median 1%. It changed those stiffnesses and magnon speeds that we would give as values by a median 3%, and one in ten by over 14%, and it reversed the order's stability against small turns in 9 of the metals."]}, "run_times": {"this_property": ["r²SCAN single point (8 atoms, 5×5×5 k-mesh, spin-polarised, light settings): 6 s on 4 vCPUs (AMD EPYC).", "r²SCAN single point with exchange couplings (8 atoms, 9×9×9 k-mesh, spin-polarised): 3.0 min on 4 vCPUs (Intel Xeon).", "UppASD, classical Heisenberg Monte Carlo temperature scan with the model's ground state and spin waves (1 spin and 190 couplings per cell, supercells of some thousands of spins): 4.3 min on 2 vCPUs (AMD EPYC).", "Together these used 21 vCPU-minutes."]}}